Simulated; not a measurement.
{"material": "amorphous Ge₃₄Si₃₀Te₃₆", "family": "selector and phase-change alloys", "design": {"base": "Si", "second": "Te", "second_percent": 36, "third": "Ge", "third_percent": 34, "fourth": null, "fourth_percent": 0}, "nominal_atomic_percent": {"Ge": 34.0, "Si": 30.0, "Te": 36.0}, "method": "One cell of this glass, which learned potentials quenched from the melt and DFT then relaxed. One cell's values scatter about the glass's. The melts were cooled under a load, which was chosen to bring six trial glasses near their measured densities. So fast a quench leaves more disorder than a real glass has, and the composition may really crystallise or unmix. VASP then calculated the cells in r²SCAN+rVV10 at one k-point, without spin. A cell counts as relaxed if no force is over 0.15 eV/Å. A learned potential proposes how the ions follow a strain or a field, and directions in which it slides are pinned. That can leave one cell's modulus a fifth too high. The moduli are Voigt's averages, an upper bound. Neighbours are counted within 0.4 Å of the sum of their covalent radii but not across four-membered rings, and their means are over the atoms. The mean bond length averages each kind of bond's median. The formation energy is from the elements' crystals and molecules, whose runs had their own cutoff and k-meshes, with no correction. The electrons' responses are plain r²SCAN's. The spectrum is of independent electrons on a finer mesh, with the empty bands raised by HSE06's shift. Tauc's line is fitted where α is 100,000 to 400,000 per cm. The index is at 1550 nm, from that spectrum alone. The index leaves out the defects' absorption, below the Tauc gap or under 0.25 eV in r²SCAN. A nearly gapless cell's index can be a fifth from the others'.", "check_against_measurements": {"summary": "Against measurements on chalcogenide films and glasses, this method's mean error, and its root-mean-square error in a change, were: density 3% low and 4% (32 cases, and 1 with no value); Young's modulus 14% low and 20% (32 cases); index 7% high and 11% (18 cases); dielectric constant κ 4% high and 24% (8 cases, and 2 with no value); Tauc gap 22% low and 29% (27 cases). Over amorphous materials of all sorts, they were 1% high and 2% for 50 bond lengths, and 1% high and 13% for 53 coordination numbers. Between like materials the Tauc gap did no better than predicting no change. There were too few cases to judge dielectric constant κ. No formation energy or thermal conductivity was compared.", "properties": {"density": {"bar": "met", "least_change_taken_as_resolved": "10%"}, "Young's modulus": {"bar": "missed, with an error in a change of 20%, against a bar of 13% and 44% for predicting no change", "least_change_taken_as_resolved": "22%"}, "refractive index": {"bar": "missed, with an error in a change of 11%, against a bar of 3.5% and 22% for predicting no change", "least_change_taken_as_resolved": "13%"}, "mean bond length": {"bar": "missed, with an error in a change of 2.7% among films, against a bar of 2% and 22% for predicting no change", "least_change_taken_as_resolved": "4%"}, "mean coordination number": {"bar": "missed, with an error in a change of 13% (15% among films), against a bar of 10% and 69% for predicting no change", "least_change_taken_as_resolved": "17%"}}, "failed": {"Tauc gap, between like materials": "an error in a change of 29%, against a bar of 9% and 24% for predicting no change"}}, "atoms_in_the_cell": {"Ge": 34, "Si": 30, "Te": 36}, "density_g_per_cm3": 4.738, "youngs_modulus_gpa": 51.561, "mean_coordination": 3.28, "mean_bond_length_angstrom": 2.505, "formation_energy_ev_per_atom": 0.09, "bulk_modulus_gpa": 34.334, "shear_modulus_gpa": 20.629, "failures": [], "structure_from_the_learned_potential": {"cubic_cell_side_angstrom": 14.082, "positions_angstrom": {"Ge": [[5.337, 5.691, 4.583], [12.391, 1.456, 0.494], [7.47, 13.688, 9.638], [13.937, 0.888, 2.381], [7.399, 4.18, 4.208], [8.408, 2.004, 5.322], [0.272, 10.144, 2.153], [11.039, 5.237, 4.976], [7.269, 12.178, 7.714], [10.67, 3.124, 1.445], [3.815, 12.246, 9.244], [2.839, 8.533, 9.472], [3.774, 7.616, 13.022], [14.006, 9.751, 7.385], [14.004, 4.413, 11.681], [0.206, 6.87, 5.116], [5.725, 5.668, 10.412], [13.351, 2.145, 12.427], [6.562, 5.246, 8.157], [5.158, 13.924, 10.403], [0.869, 2.147, 5.596], [6.754, 9.58, 10.594], [4.771, 2.166, 10.054], [1.374, 12.712, 8.981], [12.881, 7.782, 10.313], [1.522, 4.632, 5.243], [12.673, 1.593, 4.612], [7.484, 0.936, 1.688], [2.339, 0.36, 4.568], [4.712, 6.289, 6.889], [3.432, 6.528, 10.784], [11.859, 11.917, 9.707], [8.039, 10.025, 8.511], [0.083, 11.531, 10.854]], "Si": [[7.066, 7.333, 11.441], [12.294, 6.744, 6.489], [2.396, 10.481, 4.723], [7.948, 10.95, 12.244], [1.526, 8.653, 5.968], [10.867, 13.398, 11.463], [5.985, 2.884, 8.162], [2.456, 2.417, 10.314], [7.435, 0.5, 13.278], [10.47, 10.058, 8.745], [12.167, 6.095, 8.724], [13.793, 7.572, 14.053], [13.201, 8.348, 3.455], [5.634, 3.633, 11.715], [8.556, 13.174, 11.696], [0.525, 9.388, 9.675], [4.34, 10.32, 6.063], [4.557, 13.982, 5.45], [3.516, 8.385, 7.176], [10.712, 8.732, 10.633], [2.276, 4.498, 11.423], [4.942, 12.316, 7.108], [11.758, 9.014, 6.935], [4.367, 10.151, 10.392], [6.26, 9.587, 4.971], [7.469, 11.405, 4.074], [12.877, 6.41, 12.245], [0.131, 12.099, 7.016], [9.348, 6.883, 10.961], [1.061, 12.426, 4.916]], "Te": [[5.067, 2.319, 5.895], [13.45, 4.019, 9.147], [13.283, 12.408, 3.135], [1.483, 0.803, 12.035], [5.026, 13.811, 12.999], [1.966, 6.728, 0.729], [3.326, 4.57, 3.377], [1.641, 1.211, 8.15], [12.153, 13.426, 7.532], [10.23, 9.962, 12.806], [11.372, 1.676, 10.768], [8.259, 1.863, 8.644], [10.582, 3.158, 6.418], [12.691, 3.923, 3.206], [7.787, 8.32, 6.544], [7.899, 2.89, 12.498], [8.985, 12.493, 5.768], [3.544, 10.261, 12.764], [11.959, 7.135, 1.648], [8.916, 10.621, 2.174], [9.05, 6.182, 3.638], [6.408, 3.293, 1.927], [11.662, 13.12, 13.866], [5.662, 7.914, 3.193], [10.536, 5.588, 12.784], [9.581, 5.706, 8.73], [9.792, 1.032, 2.976], [2.825, 10.355, 2.266], [3.763, 3.86, 13.402], [5.804, 13.219, 3.205], [11.324, 9.742, 4.559], [2.549, 4.991, 7.61], [13.762, 10.064, 13.71], [6.294, 7.176, 13.834], [6.77, 11.182, 0.423], [2.422, 0.81, 2.005]]}}, "structure_relaxed_by_dft": {"cubic_cell_side_angstrom": 14.045, "positions_angstrom": {"Ge": [[5.32, 5.793, 4.48], [12.358, 1.457, 0.517], [7.447, 13.596, 9.721], [13.869, 0.892, 2.406], [7.369, 4.225, 4.248], [8.344, 1.971, 5.232], [0.306, 10.106, 2.089], [11.024, 5.188, 5.003], [7.262, 12.136, 7.748], [10.631, 3.134, 1.475], [3.787, 12.22, 9.249], [2.819, 8.503, 9.495], [3.8, 7.454, 13.036], [13.972, 9.737, 7.379], [13.925, 4.362, 11.674], [0.215, 6.872, 5.106], [5.692, 5.602, 10.304], [13.282, 2.103, 12.404], [6.572, 5.194, 8.04], [5.125, 13.856, 10.472], [0.806, 2.169, 5.564], [6.741, 9.509, 10.533], [4.708, 2.109, 10.011], [1.362, 12.741, 8.958], [12.873, 7.732, 10.289], [1.535, 4.652, 5.212], [12.538, 1.612, 4.645], [7.455, 0.919, 1.759], [2.302, 0.392, 4.573], [4.72, 6.339, 6.809], [3.412, 6.469, 10.746], [11.766, 11.923, 9.693], [8.022, 9.95, 8.452], [0.028, 11.602, 10.817]], "Si": [[7.048, 7.257, 11.36], [12.273, 6.719, 6.486], [2.42, 10.5, 4.707], [7.906, 10.803, 12.268], [1.559, 8.66, 5.939], [10.773, 13.338, 11.502], [5.91, 2.845, 8.113], [2.388, 2.396, 10.264], [7.323, 0.465, 13.325], [10.447, 10.036, 8.701], [12.175, 6.039, 8.699], [13.821, 7.516, 14.007], [13.177, 8.351, 3.45], [5.57, 3.6, 11.659], [8.491, 13.05, 11.816], [0.521, 9.405, 9.683], [4.377, 10.319, 6.038], [4.522, 13.965, 5.446], [3.534, 8.413, 7.184], [10.688, 8.7, 10.587], [2.218, 4.467, 11.388], [4.941, 12.3, 7.119], [11.735, 8.987, 6.904], [4.375, 10.126, 10.387], [6.288, 9.629, 4.872], [7.473, 11.501, 4.015], [12.823, 6.367, 12.236], [0.094, 12.104, 7.019], [9.328, 6.854, 10.888], [1.018, 12.406, 4.918]], "Te": [[5.065, 2.347, 5.801], [13.408, 3.922, 9.129], [13.224, 12.369, 3.117], [1.467, 0.762, 11.993], [4.885, 13.908, 13.086], [1.98, 6.679, 0.855], [3.353, 4.486, 3.347], [1.879, 1.2, 7.99], [12.133, 13.523, 7.6], [10.26, 9.895, 12.793], [11.162, 1.712, 10.889], [8.176, 1.782, 8.586], [10.552, 3.078, 6.417], [12.699, 3.926, 3.216], [7.81, 8.311, 6.409], [7.84, 2.791, 12.406], [8.955, 12.559, 5.779], [3.819, 10.179, 12.871], [11.94, 7.165, 1.612], [8.971, 11.15, 2.048], [9.079, 6.149, 3.604], [6.462, 3.313, 1.877], [11.723, 13.064, 13.848], [5.712, 8.002, 3.046], [10.451, 5.593, 12.79], [9.558, 5.689, 8.66], [9.835, 0.984, 2.972], [2.85, 10.538, 2.248], [3.685, 3.843, 13.361], [5.659, 13.167, 3.167], [11.216, 9.647, 4.521], [2.572, 5.05, 7.568], [13.91, 10.004, 13.556], [6.351, 6.906, 13.756], [6.629, 10.707, 0.434], [2.406, 0.921, 1.997]]}}, "run_times": ["melt and quench on a learned NEP in LAMMPS, and an anneal on PET-MAD-S 1.6, 6 runs (100 atoms): 837 to 1,105 s each on 4 vCPUs (AMD EPYC, Intel Xeon).", "r²SCAN+rVV10 relaxation in VASP, 6 runs (100 atoms): 405 to 757 s each on 16 vCPUs (AMD EPYC, Intel Xeon).", "r²SCAN response to a field in VASP, 4 runs (100 atoms): 2,141 to 5,969 s each on 16 vCPUs (AMD EPYC, Intel Xeon).", "r²SCAN+rVV10 force constants in VASP, 4 runs (100 atoms): 359 to 680 s each on 16 vCPUs (AMD EPYC, Intel Xeon).", "r²SCAN+rVV10 elastic constants in VASP, 6 runs (100 atoms): 793 to 1,011 s each on 16 vCPUs (AMD EPYC).", "HSE06 levels in VASP, 4 runs (100 atoms): 165 to 191 s each on 16 vCPUs (AMD EPYC).", "r²SCAN optical spectrum in VASP, 4 runs (100 atoms): 413 to 854 s each on 16 vCPUs (AMD EPYC)."]}